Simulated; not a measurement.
{"formula": "Nb4C3S", "space_group": "P6_3/mmc", "property": "electric field gradients and quadrupole couplings", "method": {"name": "r²SCAN", "program": "dft", "known_error": "In our tests on 74 crystals, 83 quadrupole couplings of various elements lay typically 10% from the measured ones, and within 25% four times in five, though small ones can be far off."}, "notes": ["The gradients are for atoms at rest. Vzz is the tensor's principal value of largest size. A coupling is the size of eQVzz/h, for the isotope's tabulated quadrupole moment Q (Stone, IAEA, INDC(NDS)-0833, 2021). A site's number counts its element's sites in the structure's order."], "caution": "Some of these results are doubtful; see the notes after them.", "structure": {"cell": {"a": 3.209, "c": 22.271}, "sites": [["Nb", "4e", 0, 0, 0.1679], ["Nb", "4f", "1/3", "2/3", 0.0597], ["C", "2a", 0, 0, 0], ["C", "4f", "1/3", "2/3", 0.6158], ["S", "2c", "1/3", "2/3", 0.25]], "relaxed_in": "r²SCAN", "starting_structure": "a calculated one from the Open Quantum Materials Database"}, "values": {"sites": {"Nb1": {"Vzz_1e21_V_per_m2": 1.9, "asymmetry": 0.0, "Vzz_axis": "along c", "isotope": "93Nb", "quadrupole_coupling_size_MHz": 14.7, "highest_NQR_line_MHz": 2.45}, "Nb2": {"Vzz_1e21_V_per_m2": -0.36, "asymmetry": 0.0, "Vzz_axis": "along c", "isotope": "93Nb", "quadrupole_coupling_size_MHz": 2.8, "highest_NQR_line_MHz": 0.467}, "C1": {"Vzz_1e21_V_per_m2": -0.27, "asymmetry": 0.0}, "C2": {"Vzz_1e21_V_per_m2": 0.34, "asymmetry": 0.0}, "S": {"Vzz_1e21_V_per_m2": 4.48, "asymmetry": 0.0, "isotope": "33S", "quadrupole_coupling_size_MHz": 7.52, "highest_NQR_line_MHz": 3.76}}}, "ground_state": {"method": "r²SCAN", "program": "dft", "energy_above_hull_meV_per_atom": 36, "magnetic_order": "none"}, "notes_on_the_results": {"notes": ["At Nb2, a coarser mesh of k-points changes the gradient by 9%.", "By Löwdin's projections, Nb1's d orbitals hold 4.15 electrons, and dxy + dx²−y² − (dxz + dyz)/2 − dz² is +0.09, with z along the axis of Vzz; Nb2's d orbitals hold 3.92 electrons, and dxy + dx²−y² − (dxz + dyz)/2 − dz² is +0.01, with z along the axis of Vzz. These counts move charge from anions to cations, so they compare only between sites with like neighbours, and to about 0.03 electron. A positive imbalance makes Vzz more positive, but uneven p orbitals, which aren't counted, often outweigh it.", "At C1, C2 and S, a coarser mesh of k-points may change the gradient by up to a quarter, or by 0.04 × 10²¹ V/m² where it is small."]}, "run_times": {"this_property": ["r²SCAN single point with electric field gradients (16 atoms, 1,200 k-points): 7 s on 16 vCPUs (AMD EPYC).", "r²SCAN single point with electric field gradients (16 atoms, 675 k-points): 15 s on 4 vCPUs (AMD EPYC).", "r²SCAN single point (16 atoms, 675 k-points): 23 s on 4 vCPUs (AMD EPYC).", "Together these used 4.4 vCPU-minutes."]}}